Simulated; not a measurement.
{"step": "(CH3)2NNH2* → CH3N(CH2)NH2* + H*", "covered_by": "PF3*, 3 in the cell, or 3.0 a nm²", "face": "Rh(111)", "about": "Part of a network of reactions for the thermal atomic layer deposition of Rh on itself. The slab was cut from the crystal at rev-vdW-DF2's lattice (a = 3.811 Å), and is 6.6 Å thick, with its lowest 50% of atoms held. In rev-vdW-DF2's tests of this slab with Cl, CO and an adatom, a finer k-mesh than the energies' moved an energy of adsorption by up to 0.01 eV (0.6%), a wider cell (where the site was the same) by 0.04 eV (2.1%), and more held layers by 0.06 eV (3.0%), where the percentages are of those energies' mean size. The clean slab has no moment in rev-vdW-DF2, but r²SCAN+rVV10 has a magnetic state that is 3 meV an atom lower, which isn't used.", "method": "Plane-wave PAW DFT in our DFT code. rev-vdW-DF2 made the structures and vibrations, from starts that learned potentials proposed, and r²SCAN+rVV10, optB88-vdW and RPBE are single points on those structures. optB88-vdW is close kin to rev-vdW-DF2, so their agreement shows little. RPBE has no dispersion, so it binds large fragments too weakly, to the slab and to each other. A star marks what is adsorbed. Energies are electronic, with no zero-point energy unless they say so. PET-MAD ran with D3 dispersion. The slab is Rh64, with its lowest 32 atoms held, in a cell of 1.01 nm² by 25 Å, with a dipole correction. Its k-mesh is 2×2 shifted for structures and 3×3 shifted for energies, which are extrapolated from a Gaussian smearing of 0.2 eV. Each energy had a search for lower electronic states. rev-vdW-DF2's also tested for a magnet, and the other methods have spin only where it found one. In a bond or a structure the slab's atoms are marked (s) and the layer's (l), and z is from the slab's highest atom under the layer alone. Atoms count as bonded within 1.22 times the sum of their covalent radii plus 0.1 Å, and hollows of different stacking aren't told apart. Wavenumbers are with the slab held still, so by the reduced mass the stretch of a bond to one of its atoms is too low, by up to about half where that atom is much the lighter. The layer is held still too, so the stretch of a heavy atom's bond to one of its light atoms can be several times too low. The layer's copies are spectators, and whatever the equation names is added to them. Every structure has that same count, which stay whole on the slab but are arranged anew, and its energy is taken against the layer alone, as its own search arranged it, which needn't be the lowest way. What is added can squeeze the spectators into the rest of a small cell, which can cost more than on a wide face at this coverage. Only a metal atom that is added, bare or in a complex, may bond to spectators, and not if one of its ligands is their like. Any other bond to one counts as another species, and so as another step. Whether such a layer would form, or last at a process's temperature, isn't tested here. Each reactant and product is at its lowest found, in a cell of its own with the whole layer.", "the_layer_alone_in_rev-vdW-DF2": {"copies_by_their_bonds": {"P to 1 Rh": 3}}, "search": "The learned potential PET-MAD began 18 scans and 40 guesses with the bonds half made, tried tops in 64 further arrangements of the spectators, and refined the lowest. DFT tried 3 of its lowest paths, and a lower one may exist. Moves between sites, of the spectators too, are taken to be faster than the step.", "known_errors": ["Against 15 barriers of small molecules on Ru, Rh, Ir and NiAl, derived from measurements (three are those of functionals that match molecular beams, one of them RPBE), the mean absolute error was 0.41 eV (46% of the mean size) in rev-vdW-DF2, 0.50 (55%) in r²SCAN+rVV10, 0.35 (39%) in optB88-vdW and 0.16 (18%) in RPBE. On average rev-vdW-DF2 put the 7 from the gas 0.56 eV (77%) too low, the 5 splittings on the surface 0.29 eV (31%) too low and the 3 recombinations 0.28 eV (22%) too high. In rev-vdW-DF2, 29 differences between them of over 0.2 eV (0.87 on average) were 58% off, and 86% had the right sign. So rev-vdW-DF2 missed our pass mark (0.2 eV and 25%, with differences under 50% off and 85% right in sign). RPBE met it. Trends between faces are barely tested. No measured case had a halogen, a precursor or a large ligand, or was on Mo or a silicide.", "That check is of clean faces. Among spectators only two values were checked, water's binding among O on Ru and CO's barrier to burning among O on Rh (with 0.44 of a layer, against the measured 0.5), and the mean absolute error was 0.18 eV (20% of the mean size) in rev-vdW-DF2, 0.33 (37%) in r²SCAN+rVV10, 0.18 (21%) in optB88-vdW and 0.27 (30%) in RPBE. These are too few for a pass.", "A lower arrangement may exist. A fragment that is no step's reactant has seldom had such a start.", "Of 161 random states and tops on covered faces, a search twice as long from another seed found one lower by over 0.1 eV for 29 (18%), by 1.12 eV at most, and only a higher one for 25. It found one for 1 of the 2 that had none.", "In 14 random cases with no spin in the narrower cells, VASP's r²SCAN+rVV10 gave the saddles' heights over their two ends within 0.008 eV of this program's on average (1.0% of their mean size), and 0.04 eV at worst."], "outcome": "The top is a saddle that was converged on DFT's forces, with a negative curvature along its mode. DFT relaxations from its two sides gave the structures before and after it. Those could stop at 0.05 eV/Å, so either may be a shelf and no true minimum.", "top_above_the_reactants_eV": {"covered": {"rev-vdW-DF2": 1.1, "r²SCAN+rVV10": 1.17, "optB88-vdW": 1.27, "RPBE": 1.41, "range": "0.31 eV, 25% of their mean size (0.17 eV without RPBE)"}, "clean": {"rev-vdW-DF2": 0.7, "r²SCAN+rVV10": 0.67, "optB88-vdW": 0.81, "RPBE": 0.85}}, "top_above_the_free_molecule_eV": {"covered": {"rev-vdW-DF2": -0.92, "r²SCAN+rVV10": -1.13, "optB88-vdW": -0.85, "RPBE": 1.0, "range": "2.13 eV, 218% of their mean size (0.28 eV without RPBE)", "signs": "differ, but only by RPBE's"}, "clean": {"rev-vdW-DF2": -1.01, "r²SCAN+rVV10": -1.32, "optB88-vdW": -0.92, "RPBE": 0.49}}, "rise_of_the_top_from_the_clean_face_eV": {"rev-vdW-DF2": 0.09, "r²SCAN+rVV10": 0.18, "optB88-vdW": 0.06, "RPBE": 0.5, "range": "0.44 eV, 212% of their mean size (0.12 eV without RPBE)", "signs": "agree"}, "rates": {"about": "By transition-state theory, at kT/h over the highest in free energy of the top and the two sides, with no tunnelling, diffusion or count of equivalent paths. Where two fragments meet, a constant is per site, and is to be multiplied by both coverages. The adsorbate's atoms vibrate harmonically on a rigid slab, with imaginary modes and those under 50 cm⁻¹ raised to that, which understates the entropy of what is loosely bound. They leave out the layer's own vibrations and the entropy of its arrangements. The products apart have no energy here, so no rise to them is counted.", "°C": [200, 300, 400], "forward": {"rev-vdW-DF2_zero_point_change_to_the_top_eV": -0.19, "rev-vdW-DF2_prefactor_over_the_top_at_300_°C_per_s": "1.6e+13", "log10_rate_constant_per_s": {"rev-vdW-DF2": [3.4, 5.2, 6.4], "r²SCAN+rVV10": [2.7, 4.6, 6.0], "optB88-vdW": [1.6, 3.7, 5.2], "RPBE": [0.2, 2.5, 4.2], "range": [3.2, 2.7, 2.2], "range_without_RPBE": [1.8, 1.5, 1.2]}}, "from_the_gas": {"about": "Of an ideal gas that is trapped at every collision, and then either leaves or takes this step, on 15 sites a nm². It assumes a free way to where the path begins, which may be a ready hole in the layer, so the real chance may be orders of magnitude lower.", "collisions_per_site_and_s_at_10_Pa": [10000.0, 9500.0, 8700.0], "log10_chance_per_collision_if_the_way_in_is_free": {"rev-vdW-DF2": [0.0, 0.0, 0.0], "r²SCAN+rVV10": [0.0, 0.0, 0.0], "optB88-vdW": [0.0, 0.0, 0.0], "RPBE": [-14.9, -13.0, -11.7], "range": [14.9, 13.0, 11.7], "range_without_RPBE": [0.0, 0.0, 0.0]}}}, "in_rev-vdW-DF2": {"apart": {"(CH3)2NNH2*": "N to 1 Rh (×2)", "H*": "H to 3 Rh"}, "along_the_path": {"before": {"eV_against_the_top_on_the_structures_mesh": -0.44, "parting_C6–H8_Å": 1.14, "bonded": "N to 1 Rh"}, "top": {"eV_against_the_top_on_the_structures_mesh": 0.0, "parting_C6–H8_Å": 1.57, "bonded": "C to 1 Rh; H to 1 Rh; N to 1 Rh"}, "after": {"eV_against_the_top_on_the_structures_mesh": -0.48, "parting_C6–H8_Å": 2.43, "bonded": "C to 1 Rh; H to 3 Rh; N to 1 Rh"}}, "at_the_top": {"bonds_to_the_slab_Å": {"C6–Rh(s)": [2.4], "H8–Rh(s)": [1.68], "N10–Rh(s)": [2.18]}, "own_bonds_Å": {"C1–N5": 1.44, "N5–C6": 1.4, "N5–N10": 1.43}, "bader_charge_e": 0.44, "bader_charges_e": {"C1": 0.33, "N5": -0.71, "C6": 0.29, "N10": -0.66}, "work_function_eV": {"the_layer_alone": 5.61, "with_it": 5.18}, "wavenumbers_cm-1": "896i 82 106 131 149 227 243 289 406 429 449 577 628 707 811 988 1008 1057 1094 1145 1165 1258 1363 1377 1400 1418 1433 1594 1659 2586 3001 3014 3067 3086 3261 3333", "to_the_nearest_spectators_Å": ["H12–F(l) 2.03", "H11–F(l) 2.20", "H7–F(l) 2.35"], "structure_Å": "C1 0.00 0.00 2.99; H2 0.61 0.72 3.55; H3 -0.07 -0.95 3.53; H4 0.51 -0.19 2.00; N5 -1.33 0.52 2.77; C6 -2.30 -0.37 2.31; H7 -3.30 0.06 2.24; H8 -1.63 -1.20 1.15; H9 -2.30 -1.30 2.89; N10 -1.32 1.78 2.10; H11 -0.54 2.34 2.48; H12 -2.19 2.28 2.34; Rh(s) -2.54 -0.50 -0.08; Rh(s) -1.17 1.84 -0.07; F(l) -3.71 3.60 2.62; F(l) 1.27 3.59 2.63; F(l) -5.35 1.00 2.89"}}, "doubts": ["The barrier to getting through the layer from the gas has no estimate here, and may be what limits this step."], "run_times": ["a search for a fragment's layers with the learned potential PET-MAD (96 atoms): 1,648 s on 16 vCPUs (AMD EPYC).", "anneals by molecular dynamics, and relaxations with a learned potential, and not DFT (76 atoms): 96 s on one shared H100.", "relaxations with a learned potential, and not DFT (76 atoms): 1 s on one shared H100.", "rev-vdW-DF2 relaxation of a slab in our DFT code, 5 runs (76 atoms): 60 to 144 s each on 16 vCPUs (AMD EPYC, Intel Xeon).", "rev-vdW-DF2 single point on a slab in our DFT code, with a search for lower electronic states, 4 runs (76 to 88 atoms): 34 to 786 s each on 16 vCPUs (AMD EPYC, Intel Xeon).", "a search for a fragment's poses with the learned potential PET-MAD (76 atoms): 372 s on 16 vCPUs (AMD EPYC).", "a search for a step's saddles with the learned potential PET-MAD, 2 runs (76 to 88 atoms): 1,349 to 1,508 s each on 16 vCPUs (AMD EPYC, Intel Xeon).", "a search for a fragment's poses among spectators with the learned potential PET-MAD (88 atoms): 383 s on 16 vCPUs (AMD EPYC).", "rev-vdW-DF2 search for a saddle and its ends in our DFT code, with the learned potential PET-MAD choosing the steps (88 atoms): 927 s on 16 vCPUs (Intel Xeon).", "r²SCAN+rVV10 single point on a slab in our DFT code, with a search for lower electronic states, 2 runs (76 to 88 atoms): 178 to 227 s each on 16 vCPUs (AMD EPYC).", "optB88-vdW single point on a slab in our DFT code, with a search for lower electronic states, 2 runs (76 to 88 atoms): 82 to 143 s each on 16 vCPUs (AMD EPYC, Intel Xeon).", "RPBE single point on a slab in our DFT code, with a search for lower electronic states, 2 runs (76 to 88 atoms): 60 to 151 s each on 16 vCPUs (AMD EPYC, Intel Xeon).", "rev-vdW-DF2 force constants of an adsorbate by finite differences in our DFT code, 2 runs (88 atoms): 557 to 571 s each on 16 vCPUs (AMD EPYC)."]}